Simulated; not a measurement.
{"formula": "MgPtNpO6", "space_group": "P-31c", "property": "relaxed structure and formation energy", "method": {"name": "r²SCAN", "program": "dft", "known_error": "On compounds of Pa to Cm in our tests, with or without rVV10, it missed over 50 measured formation enthalpies by 0.07 to 0.08 eV per atom and 147 volumes by 2.2% on average."}, "notes": ["A learned potential took the relaxation's first steps, and DFT finished it. No distortion of lower symmetry was looked for, except any that an order of spins or orbitals brings, so the crystal may be unstable against one.", "The values with spin–orbit coupling rest on a further run, with no atom moved and the spins started along c. All the others leave it out. With Pa to Cm we haven't tested the coupling's effect on the formation energy against measurement, and it can differ much between functionals and between programs.", "The hull is built from a list of measured and predicted phases of these elements, in the same method. Most of those were relaxed by a learned potential and then loosely by DFT, which in a few left the potential's cell as it was.", "In our tests the cohesive energies of 22 transition metals missed by 0.4 eV per atom on average, and a compound carries its elements' errors in proportion.", "In our tests the cohesive energies of Th to Cm missed by up to 1 eV per atom.", "The formation energy is relative to hcp Mg, fcc Pt, α-Np and O₂ molecules.", "Our list of phases has no other structure of this formula, so none was compared.", "A partly filled 5f shell has several states in r²SCAN, and a calculation can end in one that is up to 0.1 eV per atom above the lowest, with another gap and another ranking of the magnetic orders.", "The moments on neptunium are the spins alone, without the orbital moment, which opposes the spin and is usually as large or larger. The real moments on neptunium, and their order, may be quite different, or they may vanish.", "Neptunium has no stable isotope, so this crystal is radioactive.", "With spin–orbit coupling a gap in r²SCAN is usually too narrow, so it needn't be nearer the real one than the gap without.", "r²SCAN can choose the wrong magnetic order, or give one to a crystal that really has none."], "caution": "Some of these results are doubtful; see the notes after them.", "structure": {"cell": {"a": 5.192, "c": 9.214}, "sites": [["Mg", "2b", 0, 0, 0], ["Pt", "2c", "1/3", "2/3", 0.25], ["Np", "2d", "2/3", "1/3", 0.25], ["O", "12i", 0.0093, 0.3424, 0.1296]], "relaxed_in": "r²SCAN", "before_relaxation": {"source": "a calculated one from the Alexandria database", "space_group": "P-31c", "cell": {"a": 5.232, "c": 9.397}, "sites": [["Mg", "2b", 0, 0, 0], ["Pt", "2c", "1/3", "2/3", 0.25], ["Np", "2d", "2/3", "1/3", 0.25], ["O", "12i", 0.0073, 0.3416, 0.1299]]}}, "values": {"formation_energy_eV_per_atom": -2.191, "energy_above_hull_meV_per_atom": 41, "cohesive_energy_eV_per_atom": 5.39, "band_gap_eV": 1.92, "gap_is_direct": false, "least_direct_gap_eV": 1.94, "density_g_per_cm3": 8.53, "volume_Å3_per_atom": 11.95, "magnetic_order": "ferromagnetic", "kind_of_order_is_decided_in_this_method": false, "net_moment_μB_per_formula_unit": 1.0, "formation_energy_with_spin_orbit_eV_per_atom": -2.23, "band_gap_with_spin_orbit_eV": 1.72, "dimensions_of_bonding": 3, "is_polar": false, "nearest_neighbours_Å": {"Pt–O": 2.02, "Np–O": 2.08, "Mg–O": 2.12}, "neighbours": {"Mg": "6 O at 2.12 Å [MgO₆ octahedron]", "Pt": "6 O at 2.02 Å [PtO₆ octahedron]", "Np": "6 O at 2.08 Å [NpO₆ octahedron, angles 84 to 94°]", "O": "1 Pt at 2.02 Å, 1 Np at 2.08 Å and 1 Mg at 2.12 Å"}, "shortest_distances_of_other_pairs_Å": {"Pt–Np": 3.0, "Mg–Pt": 3.78, "Mg–Np": 3.78}, "lowest_mixture_of_other_formulas": [{"formula": "MgNpO4", "space_group": "Cmmm", "share_of_atoms": 0.667, "formation_energy_eV_per_atom": -3.034, "structure_is_by_analogy": true}, {"formula": "PtO2", "space_group": "Pnnm", "share_of_atoms": 0.333, "formation_energy_eV_per_atom": -0.625, "structure_is_from": "the Materials Project"}], "energy_above_that_mixture_meV_per_atom": 41}, "notes_on_the_results": {"notes": ["The lowest orders that were compared lie within 1 meV per magnetic atom of each other, so in this method the crystal would order only below about 10 K, if at all, unless other pairs of spins couple more strongly.", "Through its 6 O, Mg shares corners with 6 Pt and 6 Np. Through its 6 O, Pt shares edges with 3 Np, and corners with 6 Mg. Through its 6 O, Np shares edges with 3 Pt, and corners with 6 Mg.", "The magnetic order is undecided, since the lowest states are too close to rank with confidence.", "The band gap is indirect, from a point near k = (0.62, −0.29, 0.4) to a point near k = (0.5, 0.01, 0.29). Both edges of the gap belong to the majority spin. The least direct gap within one spin lies at M. r²SCAN puts the filled 5f levels of neptunium too high and the empty ones too low, so the real gap may be much wider than r²SCAN's, as it was by 1.5 to 2 eV in our tests of three dioxides. Here k is in the reciprocal axes of the conventional cell."]}, "run_times": {"relaxation_and_ground_state": ["The learned potential PET-OMat, first guess at the structure, which DFT may not use (18 atoms): 9 s on 4 vCPUs (AMD EPYC).", "r²SCAN single point, 6 runs (18 atoms): from 6 s (48 k-points, light settings) to 37 s (48 k-points, spin-polarised) on 4 vCPUs, summing to 1.9 min.", "r²SCAN single point, 12 runs (spin-polarised): from 15 s (18 atoms, 48 k-points, light settings) to 79 s (36 atoms, 48 k-points, light settings) on 16 vCPUs, summing to 7.3 min.", "r²SCAN relaxation (18 atoms, 48 k-points, spin-polarised, 5 steps): 39 s on 16 vCPUs (Intel Xeon).", "r²SCAN single point with band energies, 2 runs (18 atoms, 196 k-points, spin-polarised): 26 s (bands at 25 k-points) and 36 s (bands at 54 k-points) on 16 vCPUs (Intel Xeon).", "r²SCAN single point with band energies (18 atoms, 48 k-points, bands at 15 k-points, spin-polarised): 48 s on 4 vCPUs (Intel Xeon).", "r²SCAN+SOC single point with band energies, 2 runs (18 atoms, 48 k-points): 1.9 min (bands at 15 k-points) and 6.3 min (with a search for the band edges over many further k-points) on 16 vCPUs (Intel Xeon).", "Together these used 4.8 vCPU-hours."]}}